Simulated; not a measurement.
{"formula": "Lu3AlO6", "space_group": "Cmc2_1", "property": "band gap under pressure", "method": {"name": "r²SCAN, from cells of slightly less and more volume with the shape and atoms relaxed, at 0 K", "program": "dft", "known_error": "In our tests of r²SCAN on nine mostly stiff crystals without moments, the gap's dE/d ln V was on average 1.0 eV from the measured one and its dE/dP 7 meV per GPa, though a soft crystal's error per GPa can be many times that."}, "notes": ["The remaining notes are on the crystal's structure and ground state.", "The gap in r²SCAN is typically 20 to 30% too narrow, by our tests."], "caution": "Some of these results are doubtful; see the notes after them.", "structure": {"cell": {"a": 8.642, "b": 10.806, "c": 5.269}, "sites": [["Lu", "4a", 0, 0.1023, 0], ["Lu", "8b", 0.192, 0.3947, 0.0486], ["Al", "4a", 0, 0.3049, 0.5818], ["O", "4a", 0, 0.2852, 0.2499], ["O", "4a", 0, 0.4572, 0.7091], ["O", "8b", 0.1553, 0.2367, 0.7508], ["O", "8b", 0.1609, 0.0178, 0.2749]], "relaxed_in": "r²SCAN", "starting_structure": "a calculated one from the Materials Project"}, "values": {"gap_slope_with_pressure_meV_per_GPa": 23.2, "gap_slope_with_log_volume_eV": -3.83, "least_direct_gap_slope_with_log_volume_eV": null, "hydrostatic_bulk_modulus_GPa": 165}, "ground_state": {"method": "r²SCAN", "program": "dft", "energy_above_hull_meV_per_atom": 30, "band_gap_eV": 4.67, "magnetic_order": "none"}, "notes_on_the_results": {"notes": ["With 2% less and more volume (steps of 0.02 in ln V), and the shape and atoms relaxed, the pressure changes by +3.45 and −3.15 GPa, which is a bulk modulus of 165 GPa. Each 1% of volume changes a by 0.35%, b by 0.39% and c by 0.26%.", "The r²SCAN gap changes by +75 meV when squeezed and by −78 meV when stretched, so dE/d ln V is −3.83 eV and dE/dP is 23.2 meV per GPa.", "The least direct gap changes by +67 meV when squeezed and by −77 meV when stretched. Those make no single slope. The squeezed side alone gives a dE/d ln V of −3.33 eV and the stretched side −3.83, and neither counts as a result."]}, "run_times": {"this_property": ["r²SCAN relaxation in a fixed cell, 6 runs (20 atoms, 180 k-points): from 14 s (1 step) to 42 s (4 steps) on 16 vCPUs (AMD EPYC), summing to 3.1 min.", "r²SCAN single point with band energies, 3 runs (20 atoms, 48 k-points, bands at 46 k-points): 11 to 13 s each on 16 vCPUs (AMD EPYC), summing to 35 s.", "Together these used 60 vCPU-minutes."]}}